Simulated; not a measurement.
{"formula": "Ba2ZrSeS3", "space_group": "Immm", "property": "refractive index and optical absorption", "method": {"name": "r²SCAN+rVV10 by independent particles, moved to HSE06's gap, without excitons, local fields, phonons or spin–orbit coupling", "program": "dft", "known_error": "In our tests on 54 crystals with direct gaps over 1.2 eV, it missed the refractive index measured below the gap by 3% on average, while Abbe numbers were about a quarter too high, and absorption near the edge was often only half the measured."}, "notes": ["The onsets share the error of HSE06's gap. In our tests on 150 semiconductors to which it gave 1 to 4 eV, HSE06 missed the measured gap by 0.3 eV on average, and was up to about 1 eV too narrow in ionic ones."], "caution": "Some of these results are doubtful; see the notes after them.", "structure": {"cell": {"a": 4.966, "b": 5.158, "c": 15.77}, "sites": [["Ba", "4i", 0, 0, 0.3566], ["Zr", "2a", 0, 0, 0], ["Se", "2d", 0.5, 0, 0.5], ["S", "2b", 0, 0.5, 0.5], ["S", "4i", 0, 0, 0.1635]], "relaxed_in": "r²SCAN+rVV10", "starting_structure": "a calculated one from the Alexandria database"}, "values": {"refractive_index_at_long_wavelengths": 2.58, "electronic_permittivity": 6.67, "refractive_index_at_589_nm": 2.9, "refractive_index_at_589_nm_by_polarisation": {"along a": 2.87, "along b": 2.98, "along c": 2.84}, "birefringence_at_long_wavelengths": 0.082, "birefringence_at_589_nm": 0.14, "abbe_number": null, "onset_of_direct_absorption_at_1_per_μm_eV": 1.46, "onset_above_band_gap_eV": 0.21, "onset_of_direct_absorption_at_10_per_μm_eV": 2.6, "direct_absorption_at_589_nm_per_μm": 1.2, "efficiency_of_an_ideal_solar_cell_0.5_μm_thick_by_direct_absorption_percent": 24.3}, "ground_state": {"method": "r²SCAN+rVV10", "program": "dft", "energy_above_hull_meV_per_atom": 77, "magnetic_order": "none"}, "notes_on_the_results": {"notes": ["Every transition is moved up by 0.42 eV, which makes the least direct gap 1.37 eV, as in HSE06. The band gap in HSE06 is 1.25 eV, and without phonons nothing is absorbed between the two.", "The transition across r²SCAN+rVV10's least direct gap, at Γ, is weak: its Kane energy 2|p|²/m is 0.42 eV, as a mean over polarisations (1.3 along a, 0.00 along b and 0.00 along c). The first transition at that point whose mean Kane energy is 1 eV or more lies 0.83 eV higher.", "Some polarisation reaches 1 per μm at 1.40 eV, and at 2.38 eV all of them do, a spread of 0.98 eV. By axis, it is first reached at 1.40 eV along a, 1.53 eV along b and 2.38 eV along c. In between, the strongest absorption falls back to 1.8 per μm, at 2.15 eV.", "Up to 8 eV, the mean ε₂, smoothed by 0.1 eV, has peaks of 0.69 at 1.6 eV, 10 at 3.4 eV and 6.9 at 7.2 eV.", "Light of 589 nm lies above the direct gap, so the index there is the real part of a complex one, which we haven't tested and which can change fast with the wavelength. The mean index rises by 0.3665 from 656 to 486 nm, for an Abbe number of 5.2, which doesn't count, since the crystal absorbs at or near those wavelengths.", "Sunlight (AM1.5G) offers 37.8 mA/cm² above the band gap of 1.25 eV, of which a film 500 nm thick on a mirror, with no reflection at its front, absorbs 28.1 by direct transitions. With only the radiative loss of a perfect absorber with that gap, a film's efficiency would be 24.3%.", "The remaining notes are on the crystal's structure and ground state.", "At its size, the gap in r²SCAN+rVV10 is typically 20 to 40% too narrow, by our tests, and can be under half the real one."]}, "run_times": {"this_property": ["HSE06 single point with band energies (7 atoms, 72 k-points, bands at 2 k-points): 23 s on 16 vCPUs (AMD EPYC).", "r²SCAN+rVV10 single point with independent-particle optics, 2 runs (7 atoms, 147 k-points): 29 s (1 k-point for the optics, 27 empty bands) and 3.4 min (52 empty bands, k·p interpolation between the k-points) on 4 vCPUs (AMD EPYC).", "Together these used 21 vCPU-minutes."]}}